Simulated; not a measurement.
{"formula": "Rb4HBr2Cl", "space_group": "P2/m", "property": "electric field gradients and quadrupole couplings", "method": {"name": "r²SCAN+rVV10", "program": "dft", "known_error": "In our tests on 74 crystals, 83 quadrupole couplings of various elements lay typically 10% from the measured ones, and within 25% four times in five, though small ones can be far off."}, "notes": ["The gradients are for atoms at rest. Vzz is the tensor's principal value of largest size. A coupling is the size of eQVzz/h, for the isotope's tabulated quadrupole moment Q (Stone, IAEA, INDC(NDS)-0833, 2021). A site's number counts its element's sites in the structure's order.", "Our tests had no ²H.", "The remaining notes are on the crystal's structure and ground state.", "The gap in r²SCAN+rVV10 is typically 20 to 30% too narrow, by our tests."], "structure": {"cell": {"a": 8.068, "b": 4.657, "c": 8.094, "beta": 109.32}, "sites": [["Rb", "2m", 0.2473, 0, 0.7692], ["Rb", "2n", 0.2347, 0.5, 0.2268], ["H", "1a", 0, 0, 0], ["Br", "1f", 0, 0.5, 0.5], ["Br", "1g", 0.5, 0, 0.5], ["Cl", "1e", 0.5, 0.5, 0]], "relaxed_in": "r²SCAN+rVV10", "starting_structure": "a calculated one from the Alexandria database"}, "values": {"sites": {"Rb1": {"Vzz_1e21_V_per_m2": 0.83, "asymmetry": 0.18, "isotope": "87Rb", "quadrupole_coupling_size_MHz": 2.67, "highest_NQR_line_MHz": 1.34}, "Rb2": {"Vzz_1e21_V_per_m2": -0.89, "asymmetry": 0.35, "isotope": "87Rb", "quadrupole_coupling_size_MHz": 2.89, "highest_NQR_line_MHz": 1.47}, "H": {"Vzz_1e21_V_per_m2": -0.01, "asymmetry": 0.09, "isotope": "2H", "quadrupole_coupling_size_MHz": 0.0007, "highest_NQR_line_MHz": 0.0006}, "Br1": {"Vzz_1e21_V_per_m2": 1.72, "asymmetry": 0.41, "isotope": "79Br", "quadrupole_coupling_size_MHz": 12.8, "highest_NQR_line_MHz": 6.59}, "Br2": {"Vzz_1e21_V_per_m2": 1.54, "asymmetry": 0.55, "isotope": "79Br", "quadrupole_coupling_size_MHz": 11.5, "highest_NQR_line_MHz": 6.04}, "Cl": {"Vzz_1e21_V_per_m2": -0.61, "asymmetry": 0.5, "Vzz_axis": "at 52° to its shortest bond (to Rb)", "isotope": "35Cl", "quadrupole_coupling_size_MHz": 1.21, "highest_NQR_line_MHz": 0.628}}}, "ground_state": {"method": "r²SCAN+rVV10", "program": "dft", "energy_above_hull_meV_per_atom": 20, "magnetic_order": "none"}, "notes_on_the_results": {"notes": ["By Löwdin's projections, Cl's p orbital along the axis of Vzz holds 1.94 electrons, and the two across it 1.94 each on average. These counts move charge from anions to cations, so they compare only between sites with like neighbours, and to about 0.03 electron. In our tests an imbalance of under 0.2 electron followed the gradient poorly."]}, "run_times": {"this_property": ["r²SCAN+rVV10 single point with electric field gradients (8 atoms, 128 k-points): 16 s on 4 vCPUs (Intel Xeon).", "r²SCAN+rVV10 single point (8 atoms, 128 k-points): 20 s on 4 vCPUs (Intel Xeon).", "Together these used 2.4 vCPU-minutes."]}}